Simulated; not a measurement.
{"formula": "Nb6MoCo", "space_group": "I4/mmm", "property": "plasma frequency and Fermi velocity", "method": {"name": "r²SCAN", "program": "The DFT code and BoltzTraP2 26.3.1", "known_error": "In our tests on 28 metals, its plasma frequencies missed the measured ones by 13% in the median and were mostly too high, most of all in the magnets Fe and FeSn, at 1.7 and 2.6 times the measured."}, "notes": ["BoltzTraP2 interpolated the bands from 153 irreducible k-points. The sums over the Fermi surface are at 300 K, without spin–orbit coupling. The plasma frequency is Drude's, unscreened. All electrons are taken to have one mean free path λ, which isn't calculated. Correlations that make electrons heavier are left out.", "These are the figures of the magnetic order that is given, and can change much with that order.", "The remaining notes are on the crystal's structure and ground state.", "r²SCAN puts the magnetic metals Cr, Fe and Co too low in energy beside many of their compounds, so one that has been made can seem unstable, most of all where that element is among its competing phases.", "r²SCAN can give a metal moments that are too large, or that the real one lacks, and can choose the wrong order."], "caution": "The crystal's structure or ground state is in some doubt; see the notes after the results.", "values": {"plasma_frequency_eV": 5.43, "rms_fermi_velocity_1e5_m_per_s": 5.33, "resistivity_times_mean_free_path_1e-16_ohm_m2": 9.72, "lowest_plasma_frequency_eV": 4.29, "highest_plasma_frequency_eV": 5.92, "resistivity_times_mean_free_path_along_best_axis_1e-16_ohm_m2": 8.35, "resistivity_times_mean_free_path_along_worst_axis_1e-16_ohm_m2": 14.5, "spin_polarisation_of_current_percent": -27}, "structure": {"cell": {"a": 4.547, "c": 13.057}, "sites": [["Nb", "4e", 0, 0, 0.2478], ["Nb", "8g", 0, 0.5, 0.1199], ["Mo", "2a", 0, 0, 0], ["Co", "2b", 0, 0, 0.5]], "relaxed_in": "r²SCAN", "starting_structure": "a calculated one from the Alexandria database"}, "ground_state": {"method": "r²SCAN", "program": "dft", "energy_above_hull_meV_per_atom": 44, "magnetic_order": "ferromagnetic", "kind_of_order_is_decided_in_this_method": false}, "notes_on_the_results": {"notes": ["The plasma frequency is 5.92 eV in the ab plane and 4.29 along c, with a root mean square of 5.43.", "The resistivity times λ is 8.35 × 10⁻¹⁶ Ω m² in the ab plane and 14.5 along c, with a harmonic mean of 9.72.", "The mean plasma frequency is 3.29 eV for the majority spin and 4.32 eV for the minority spin, which add in squares. In these sums the two spins have 0.36 and 0.31 states per eV and atom, with root-mean-square velocities of 4.40 and 6.25 × 10⁵ m/s. With one relaxation time, the current's spin polarisation is 27%, in favour of the minority spin.", "The remaining notes are on the crystal's structure and ground state.", "The magnetic order is undecided, since the lowest states are too close to rank with confidence."]}, "run_times": {"this_property": ["r²SCAN single point with band energies, 3 runs (8 atoms, 784 k-points, spin-polarised): from 13 s (bands at 65 k-points) to 27 s (bands at 320 k-points) on 16 vCPUs (AMD EPYC), summing to 54 s.", "BoltzTraP2, band interpolation and Boltzmann transport, 2 runs (8 atoms): 11 s (14 bands, 153 irreducible k-points) and 12 s (15 bands, 65 irreducible k-points) on 4 vCPUs (AMD EPYC).", "Together these used 16 vCPU-minutes."]}}